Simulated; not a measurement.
{"formula": "Eu2GeO4(CO3)", "space_group": "P-1", "property": "magnetic ordering temperature, exchange couplings and magnons", "method": {"name": "r²SCAN+U (U = 5.4 eV on Eu) linear response, with a classical Monte Carlo", "program": "The DFT code and UppASD 6.0.2", "known_error": "Our tests had too few crystals with such spins to give its error."}, "notes": ["These values belong to the calculated collinear order, which may well not be the real one, and another order would have others.", "The spins are turned slightly, with all the electrons free to relax, and the energy is mapped on E = −Σ J e·e over pairs of unit vectors, so a positive J favours parallel spins.", "The response is on a k-mesh of 72 points, with 232 empty bands and a smearing of 0.05 eV.", "The Curie–Weiss temperature is much rougher than an ordering temperature, and can have the wrong sign where couplings compete.", "With the same couplings, quantum spins S would have mean-field and Curie–Weiss temperatures (S + 1)/S times as large as these classical ones.", "The model leaves out the spins' dipolar energy, which matters where they order at a few kelvin.", "With a U the couplings and magnons may still be too strong. Classical spins order too low, which can hide that in the temperature.", "An element's sites are numbered as they come in the structure.", "The remaining notes are on the crystal's structure and ground state.", "r²SCAN puts Eu's filled 4f levels too high, which narrows the gap of a compound of divalent Eu or closes it, and its volume can be 5% too small. It also binds trivalent Eu too weakly, by about 0.6 eV for each Eu atom beyond its usual error, in our test against measurement.", "Beside the open 4f shell of trivalent Ce, Eu or Yb, the gap in r²SCAN usually opens at the 4f levels, and was 4 to 8 times too narrow in our tests on five oxides.", "r²SCAN can choose the wrong magnetic order, or give one to a crystal that really has none."], "caution": "Some of these results are doubtful; see the notes after them.", "values": {"curie_temperature_K": null}, "structure": {"cell": {"a": 6.675, "b": 6.78, "c": 6.877, "alpha": 97.43, "beta": 115.93, "gamma": 92.08}, "sites": [["Eu", "2i", 0.2431, 0.3277, 0.3163], ["Eu", "2i", 0.2522, 0.0873, 0.7996], ["Ge", "2i", 0.2379, 0.8401, 0.2577], ["C", "2i", 0.3027, 0.5918, 0.7709], ["O", "2i", 0.0317, 0.2514, 0.9431], ["O", "2i", 0.1602, 0.7185, 0.7571], ["O", "2i", 0.1628, 0.0251, 0.4168], ["O", "2i", 0.2302, 0.4102, 0.67], ["O", "2i", 0.3778, 0.6612, 0.4092], ["O", "2i", 0.3913, 0.9828, 0.1639], ["O", "2i", 0.4878, 0.3538, 0.1215]], "relaxed_in": "r²SCAN", "starting_structure": "a guess, made by putting other elements into another crystal's structure, and relaxing or resizing it with learned potentials"}, "ground_state": {"method": "r²SCAN", "program": "dft", "energy_above_hull_meV_per_atom": 0, "magnetic_order": "ferromagnetic"}, "notes_on_the_results": {"notes": ["None of the figures below is given as a value, since its Eu has the moment of the trivalent ion, whose real orbital moment cancels its spin, so that the real crystal may lack the model's spins on Eu.", "In this calculation it is an insulator. Its spins are Eu1 6.00 and Eu2 6.00 μB, with what they induce around them.", "The chief couplings in meV, each with the first atom's number of such neighbours: Eu2–Eu2 +0.14 (1 at 3.62 Å), +0.01 (1 at 4.00 Å); Eu1–Eu1 −0.13 (1 at 3.73 Å); Eu1–Eu2 +0.14 (1 at 3.74 Å), +0.10 (1 at 3.87 Å), 0.00 (1 at 3.99 Å), +0.04 (1 at 4.73 Å), +0.02 (1 at 5.17 Å).", "All of one atom's couplings add up to: Eu1 +0.25, Eu2 +0.49 meV. The model fades them out between 7 and 14 Å, and each sum is of the faded ones, though the chief couplings are given whole.", "Cooled in UppASD, the model ends in a spiral with a period of about 15 Å, 0.04 meV per spin below this order. That gain is 16.5% of the cooled state's energy. In that state the Eu1–Eu1 pairs at 3.73 Å that are parallel in this order have a mean cosine of −0.80, and the Eu1–Eu2 pairs at 7.02 Å that are parallel in this order have a mean cosine of −0.28.", "In a classical Monte Carlo (UppASD) the cooled state orders at 0.84 K, against 1.7 K in mean field. That state isn't the collinear order that was calculated. Couplings from small turns may not hold so far from the calculated order, so they suggest only that turning some spins would lower it. The Curie–Weiss temperature is +1.4 K for these classical spins.", "In our tests this response put near neighbours' couplings up to about 4 meV too far in favour of the order that it started from. With couplings as weak as these, that can decide whether the order is stable, and raise its temperature and its magnons' energies and speeds.", "The remaining notes are on the crystal's structure and ground state.", "Its Eu has a moment of about 6 μB, which marks it as trivalent, or nearly so. The real trivalent ion has no moment in its ground state, since its orbital moment, which is left out here, cancels its spin. r²SCAN also puts its one empty majority-spin 4f level at or just above the Fermi level, which closes any real gap or makes it far too narrow."]}, "run_times": {"this_property": ["r²SCAN+U single point (22 atoms, 60 k-points, spin-polarised, light settings): 37 s on 16 vCPUs (Intel Xeon).", "r²SCAN+U single point with exchange couplings (22 atoms, 72 k-points, spin-polarised): 25 min on 16 vCPUs (Intel Xeon).", "UppASD, classical Heisenberg Monte Carlo temperature scan with the model's ground state (4 spins and 326 couplings per cell, supercells of some thousands of spins): 36 s on 16 vCPUs (AMD EPYC).", "Together these used 7.0 vCPU-hours."]}}